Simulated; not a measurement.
{"material": "P6₃/mmc Hf(0001) on R-3m Sb(0001)", "family": "joints between two conductors", "design": {"substrate": "Sb", "film": "Hf", "fit": 1}, "method": "One abrupt interface between two stoichiometric slabs in vacuum, at 0 K, with the film strained to the substrate. Indices are on the axes of each space group's standard setting. Each crystal was relaxed beforehand in r²SCAN+rVV10 in VASP. The learned potential PET-MAD ranked its faces and endings, and with D3 chose the arrangement, and but for magnetic metals and some other magnets set the film's thinning and inner displacements and each slab's far face, which DFT holds as they are. r²SCAN+rVV10 in our DFT code (PAW, 480 eV, dipole correction) relaxed up to 6 Å on each side of the interface, and the same atoms of each slab alone, for up to three pairs of endings. The values are those of the pair with the highest work of separation less the cost of its two cuts, which is the potential's less what the bare slabs gain in DFT.", "check_against_measurements": {"summary": "The works were compared with published values for 30 pairs. The 6 pairs of solid elements, whose values rest on estimated surface energies, were 0.27 J/m² off (root mean square), but the 24 of a metal on a carbide, nitride or boride, mostly measured as liquid drops and then raised by 28% (the median by which the solid metals' calculated surface energies exceed their liquids' measured surface tensions), were 1.3 J/m² too high on average, and their differences hardly beat predicting none (1.15 against 1.26 J/m²). The work functions of 41 faces, nearly all of elements, were 0.31 eV off, and 0.11 eV too low on average. Works between other compounds, and the distance, are unchecked. About a fifth of the library was added after this comparison: most of its magnets, ordered alloys and semimetals, every crystal of over 24 atoms, and those with Pr, Nd or a noble gas.", "properties": {"work of separation": {"bar": "missed, with an error in a change of 1.18 J/m², against a bar of 0.45 and 1.44 for predicting no change", "least_change_taken_as_resolved": "1.45 J/m²"}, "contact potential": {"bar": "missed, with an error in a change of 0.41 eV, against a bar of 0.30 and 0.82 for predicting no change", "least_change_taken_as_resolved": "0.45 eV"}}}, "warnings": ["Nothing tests how far the two crystals would react in time, or whether this interface could be grown. Other faces, endings or oxygen contents can give very different values."], "caution": "Some of these results are doubtful; see the notes after them.", "substrate": {"formula": "Sb", "space_group": "R-3m", "lattice_lengths_A": [4.33, 4.33, 11.337], "face": "(0001)", "cells_in_the_ending": 1, "outer_planes_before_relaxing": "Sb, Sb at 1.5 Å", "bare_work_function_eV": 4.27}, "film": {"formula": "Hf", "space_group": "P6_3/mmc", "lattice_lengths_A": [3.183, 3.183, 5.022], "face": "(0001)", "cells_in_the_ending": 1, "outer_planes_before_relaxing": "Hf, Hf at 2.5 Å", "note": "The lattice lengths are the unstrained crystal's, and the bare levels the strained film's.", "bare_work_function_eV": 4.63}, "fit": "13 cells of Hf(0001) on 7 of Sb(0001), with [2-750] along [41-50], in 113.6 Å² and 121 atoms; the film is strained by −0.2% and −0.2% in the plane and +0.1% along its normal", "values": {"work_of_separation_J_per_m2": 1.78, "shortest_distance_across_A": 2.77, "contact_potential_eV": 0.36}, "standard_errors": {}, "definitions": {"work_of_separation_J_per_m2": "The energy to part the interface into two relaxed slabs, with the film still strained.", "shortest_distance_across_A": "The shortest distance between an atom of the substrate and one of the film.", "contact_potential_eV": "The film's work function less the substrate's, on the bare faces that join."}, "search": ["the learned potential PET-MAD, with D3's dispersion, relaxed 32 placings, and has a work of separation of 2.01 J/m² for this one", "Sb ends, before relaxing and in one cell of its face, in Sb, Sb at 1.5 Å", "Hf ends, before relaxing and in one cell of its face, in Hf, Hf at 2.5 Å"], "other_endings": [], "bonding": "shortest distance across 2.77 Å (Hf–Sb, the film's atom first); contacts within 1.17 times their covalent radii and 0.7 Å of both atoms' shortest: Hf–Sb 15.8 per nm² at 2.77–3.42 Å", "structure": {"cell_A": [[-2.165, 11.249, 0.0], [-8.659, -7.499, 0.0], [0.0, 0.0, 38.4]], "symbols": "Sb Sb Sb Sb Sb Sb Sb Sb Sb Sb Sb Sb Sb Sb Sb Sb Sb Sb Sb Sb Sb Sb Sb Sb Sb Sb Sb Sb Sb Sb Sb Sb Sb Sb Sb Sb Sb Sb Sb Sb Sb Sb Sb Sb Sb Sb Sb Sb Sb Sb Sb Sb Sb Sb Sb Sb Hf Hf Hf Hf Hf Hf Hf Hf Hf Hf Hf Hf Hf Hf Hf Hf Hf Hf Hf Hf Hf Hf Hf Hf Hf Hf Hf Hf Hf Hf Hf Hf Hf Hf Hf Hf Hf Hf Hf Hf Hf Hf Hf Hf Hf Hf Hf Hf Hf Hf Hf Hf Hf Hf Hf Hf Hf Hf Hf Hf Hf Hf Hf Hf Hf", "substrate_atoms": 56, "positions_from_the_learned_potential_A": [[-6.49, -3.74, 6.6], [-4.33, -2.49, 8.11], [-6.49, -1.25, 10.43], [-4.33, -0.0, 11.92], [-4.33, -2.5, 14.18], [-6.5, -1.25, 15.76], [-6.44, -3.76, 17.73], [-4.12, -2.51, 19.36], [-8.66, 0.01, 6.6], [-6.49, 1.25, 8.11], [-8.65, 2.5, 10.43], [-6.49, 3.75, 11.92], [-6.49, 1.25, 14.18], [-8.67, 2.45, 15.78], [-8.7, -0.03, 17.75], [-6.69, 1.42, 19.39], [-4.33, 0.01, 6.6], [-2.16, 1.25, 8.11], [-4.32, 2.5, 10.43], [-2.16, 3.75, 11.92], [-2.16, 1.25, 14.18], [-4.33, 2.47, 15.69], [-4.35, 0.04, 17.76], [-2.25, 1.43, 19.39], [-6.49, 3.75, 6.6], [-4.33, 5.0, 8.11], [-6.49, 6.25, 10.43], [-4.33, 7.5, 11.92], [-4.33, 5.0, 14.18], [-6.51, 6.26, 15.68], [-6.46, 3.72, 17.62], [-4.33, 5.01, 19.33], [-8.66, -7.49, 6.6], [-8.66, 5.0, 8.11], [-8.65, -5.0, 10.43], [-6.49, -3.75, 11.92], [-8.66, 5.0, 14.18], [-8.64, -5.0, 15.77], [-8.66, -7.49, 17.88], [-8.49, 4.99, 19.36], [-2.16, 3.75, 6.6], [-8.66, -2.49, 8.11], [-2.16, 6.25, 10.43], [-8.66, -0.0, 11.92], [-8.66, -2.5, 14.18], [-2.15, 6.25, 15.67], [-2.15, 3.8, 17.62], [-8.73, -2.76, 19.4], [-4.33, 7.5, 6.6], [-2.16, 8.75, 8.11], [-2.16, -1.25, 10.43], [-2.16, 11.25, 11.92], [-2.16, 8.75, 14.18], [-2.21, -1.23, 15.77], [-4.36, 7.49, 17.6], [-2.28, 8.58, 19.41], [-5.79, 6.12, 31.8], [-4.12, 6.89, 29.37], [-5.78, 6.13, 26.81], [-4.16, 6.88, 24.2], [-5.86, 6.11, 21.71], [-7.62, 3.53, 31.8], [-5.95, 4.3, 29.37], [-7.62, 3.53, 26.81], [-5.94, 4.27, 24.2], [-7.63, 3.47, 21.78], [-4.46, 3.24, 31.8], [-2.79, 4.01, 29.37], [-4.45, 3.24, 26.81], [-2.77, 4.04, 24.2], [-4.42, 3.19, 21.71], [-9.45, 0.93, 31.8], [-7.78, 1.7, 29.37], [-9.45, 0.93, 26.81], [-7.8, 1.71, 24.33], [-9.35, 1.0, 21.82], [-6.29, 0.64, 31.8], [-4.62, 1.41, 29.37], [-6.28, 0.65, 26.81], [-4.55, 1.45, 24.29], [-6.24, 0.62, 21.99], [-3.12, 0.36, 31.8], [-1.46, 1.12, 29.37], [-3.12, 0.36, 26.81], [-1.41, 1.12, 24.22], [-3.12, 0.25, 21.85], [-2.62, 5.84, 31.8], [-9.62, -0.89, 29.37], [-2.62, 5.84, 26.81], [-9.68, -0.84, 24.26], [-2.61, 5.89, 21.7], [-8.12, -1.95, 31.8], [-6.45, -1.18, 29.37], [-8.12, -1.95, 26.81], [-6.46, -1.19, 24.39], [-8.11, -1.89, 21.96], [-4.96, -2.24, 31.8], [-3.29, -1.47, 29.37], [-4.95, -2.24, 26.81], [-3.29, -1.48, 24.34], [-5.0, -2.25, 21.98], [-3.96, 8.72, 31.8], [-2.29, 9.49, 29.37], [-3.95, 8.72, 26.81], [-2.31, 9.54, 24.18], [-4.02, 8.75, 21.8], [-1.29, 2.95, 31.8], [-8.28, -3.78, 29.37], [-1.29, 2.95, 26.81], [-8.29, -3.78, 24.32], [-1.23, 2.95, 21.79], [-6.79, -4.84, 31.8], [-5.12, -4.07, 29.37], [-6.78, -4.83, 26.81], [-5.14, -4.15, 24.27], [-6.89, -4.77, 21.79], [-8.62, -7.43, 31.8], [-9.12, 4.59, 29.37], [-8.62, -7.43, 26.81], [-9.16, 4.56, 24.19], [-8.63, -7.47, 21.12]], "relaxed_positions_A": [[-6.49, -3.74, 6.6], [-4.33, -2.49, 8.11], [-6.49, -1.25, 10.43], [-4.33, 0.0, 11.92], [-4.33, -2.5, 14.18], [-6.5, -1.25, 15.75], [-6.44, -3.83, 17.76], [-4.27, -2.42, 19.44], [-8.66, 0.01, 6.6], [-6.49, 1.25, 8.11], [-8.65, 2.5, 10.43], [-6.49, 3.75, 11.92], [-6.49, 1.25, 14.18], [-8.65, 2.45, 15.8], [-8.75, 0.0, 17.8], [-6.65, 1.28, 19.44], [-4.33, 0.01, 6.6], [-2.16, 1.25, 8.11], [-4.32, 2.5, 10.43], [-2.16, 3.75, 11.92], [-2.16, 1.25, 14.18], [-4.34, 2.49, 15.71], [-4.28, 0.05, 17.78], [-2.06, 1.25, 19.43], [-6.49, 3.75, 6.6], [-4.33, 5.0, 8.11], [-6.49, 6.25, 10.43], [-4.33, 7.5, 11.92], [-4.33, 5.0, 14.18], [-6.5, 6.26, 15.7], [-6.55, 3.66, 17.79], [-4.34, 4.99, 19.43], [-8.66, -7.49, 6.6], [-8.66, 5.0, 8.11], [-8.65, -5.0, 10.43], [-6.49, -3.75, 11.92], [-8.66, 5.0, 14.18], [-8.64, -4.98, 15.78], [-8.66, -7.49, 17.69], [-8.69, 4.92, 19.41], [-2.16, 3.75, 6.6], [-8.66, -2.49, 8.11], [-2.16, 6.25, 10.43], [-8.66, 0.0, 11.92], [-8.66, -2.5, 14.18], [-2.16, 6.25, 15.69], [-2.07, 3.73, 17.83], [-8.59, -2.68, 19.46], [-4.33, 7.5, 6.6], [-2.16, 8.75, 8.11], [-2.16, -1.25, 10.43], [-2.16, 11.25, 11.92], [-2.16, 8.75, 14.18], [-2.21, -1.23, 15.79], [-4.36, 7.55, 17.85], [-2.21, 8.85, 19.44], [-5.79, 6.11, 31.84], [-4.12, 6.88, 29.41], [-5.79, 6.12, 26.85], [-4.15, 6.88, 24.26], [-5.85, 6.13, 21.81], [-7.62, 3.52, 31.84], [-5.96, 4.29, 29.41], [-7.62, 3.52, 26.85], [-5.93, 4.27, 24.25], [-7.58, 3.49, 21.82], [-4.46, 3.23, 31.84], [-2.79, 4.0, 29.41], [-4.46, 3.23, 26.85], [-2.77, 4.03, 24.26], [-4.42, 3.18, 21.83], [-9.46, 0.92, 31.84], [-7.79, 1.69, 29.41], [-9.45, 0.92, 26.85], [-7.81, 1.72, 24.36], [-9.36, 0.93, 21.88], [-6.29, 0.63, 31.84], [-4.62, 1.4, 29.41], [-6.29, 0.64, 26.85], [-4.55, 1.45, 24.36], [-6.24, 0.61, 22.1], [-3.13, 0.35, 31.84], [-1.46, 1.11, 29.41], [-3.12, 0.35, 26.85], [-1.41, 1.11, 24.22], [-3.17, 0.28, 21.92], [-2.63, 5.83, 31.84], [-9.62, -0.9, 29.41], [-2.62, 5.83, 26.85], [-9.68, -0.85, 24.35], [-2.59, 5.88, 21.81], [-8.12, -1.96, 31.84], [-6.46, -1.19, 29.41], [-8.12, -1.96, 26.85], [-6.46, -1.19, 24.47], [-8.1, -1.89, 22.07], [-4.96, -2.25, 31.84], [-3.29, -1.48, 29.41], [-4.96, -2.25, 26.85], [-3.27, -1.47, 24.38], [-5.0, -2.25, 22.1], [-3.96, 8.71, 31.84], [-2.29, 9.48, 29.41], [-3.96, 8.71, 26.85], [-2.3, 9.53, 24.22], [-4.01, 8.71, 21.84], [-1.3, 2.94, 31.84], [-8.29, -3.79, 29.41], [-1.29, 2.94, 26.85], [-8.29, -3.8, 24.35], [-1.27, 2.98, 21.82], [-6.79, -4.85, 31.84], [-5.12, -4.08, 29.41], [-6.79, -4.84, 26.85], [-5.13, -4.15, 24.34], [-6.82, -4.76, 21.86], [-8.62, -7.44, 31.84], [-9.12, 4.58, 29.41], [-8.62, -7.44, 26.85], [-9.15, 4.55, 24.2], [-8.62, -7.44, 21.61]], "largest_force_eV_per_A": 0.034}, "notes_on_the_results": {"warnings": ["Sb has few states at its Fermi level, which its faces, strain or doping can therefore move, and it's calculated without spin–orbit coupling."]}, "run_times": ["structure search with the learned potential PET-MAD and D3 (121 atoms): 113 s on 16 vCPUs (AMD EPYC).", "r²SCAN+rVV10 relaxation of a slab in our DFT code, 3 runs (56 to 121 atoms): 46 to 588 s each on 16 vCPUs (AMD EPYC).", "r²SCAN+rVV10 single point of a slab in our DFT code (121 atoms): 1,164 s on 60 vCPUs (Intel Xeon).", "r²SCAN+rVV10 single point of a slab in our DFT code, 2 runs (56 to 65 atoms): 123 to 387 s each on 16 vCPUs (AMD EPYC)."]}